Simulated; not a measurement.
{"material": "amorphous SiO₂/largely crystalline HfO₂ with an oxide layer of 75% Ce and 25% Dy", "family": "dipole layers between amorphous silica and largely crystalline hafnia", "design": {"dopant": "Ce", "codopant": "Dy", "share": 25}, "added_cations_1e14_per_cm2": {"Ce": 5.44, "Dy": 1.81}, "method": "Learned potentials made this structure. NEP89 quenched the two films, and PET-MAD relaxed them, and then, with every mass set to 25 u, melted the middle of the stack at 5000 K, held it at 3200 K for 4.5 ps, cooled it to 1400 K in 9 ps and then to 100 K, and relaxed it. r²SCAN in our DFT code at 500 eV (PAW, Γ point, dipole correction) then relaxed it for up to 12 steps, towards 0.12 eV/Å. Atoms tagged 0 stayed where the potentials put them, and those tagged 2 moved as one body. The undoped stacks' and crystalline oxides' values were calculated beforehand in our DFT code, with the same PAW files. A threshold shift is the vacuum step of a blank, which is the same stack with a layer of HfO₂, less this stack's. The learned potential is poor for open 4f shells, so it melted Y in place of Dy, and only the DFT relaxation tells the two apart. There Dy is trivalent, with its 4f electrons held in the core, so their levels are left out of the gap.", "check_against_measurements": "This method missed its check: for six elements, differences between mean shifts were 0.32 V off, where 0.25 was allowed and predicting no change gives 0.44. That supports a large change's direction, and not its size. The other quantities are unchecked. No measured shift was compared for Ce. Measured with Dy alone, in other stacks: about −0.25 V from a 1 nm cap, of which an unknown share reached the interface (Van Elshocht et al., Journal of Vacuum Science and Technology B 27, 209, 2009).", "limits": "There is no silicon channel, gate metal or fixed charge, and the layer was put at the interface by hand. The potentials have no explicit long-range electrostatics. PET-MAD's energies favour large dipoles more than r²SCAN's do, so it probably exaggerates differences between layers. The slab's free faces can set its gap. The melt's height is fixed by an assumed volume for each oxide, which the added thickness mostly repeats.", "note": "This is one small glass. Its step scatters from glass to glass by 0.6 to 1.2 V, depending on the layer, so only the mean of many is a prediction. A state's shares are as our DFT code divides it among the atoms, and another division would give other shares.", "caution": "Some of these results are doubtful; see the notes after them.", "zero_of_the_shifts": "The blank only adds HfO₂ to HfO₂, which should shift nothing, yet its vacuum step lies 0.26 ± 0.05 V from that of the stack with no layer, for an unknown cause. So the zero of these shifts is unsure by about that much, and those from the blank were mostly more negative than the measured ones.", "threshold_shift_of_all_cells_V": {"mean": -0.391, "standard_error": 0.057, "cells": 126, "mean_from_the_stack_with_no_layer": -0.13}, "r2SCAN": {"vacuum_step_hafnia_less_silica_eV": -1.954, "slab_gap_eV": 1.241, "highest_filled_state_shares": {"O": 0.95, "Si": 0.03, "Hf": 0.0, "Ce": 0.0, "Dy": 0.02}, "lowest_empty_state_shares": {"O": 0.03, "Si": 0.0, "Hf": 0.0, "Ce": 0.97, "Dy": 0.0}, "threshold_shift_V": 0.809, "largest_force_left_eV_per_angstrom": 0.107, "dopants": {"Ce": {"effective_coordination_number": 4.84, "oxygen_bond_angstrom": 2.234, "share_of_its_oxygens_on_Si": 0.59, "share_of_its_oxygens_on_Hf": 0.52}, "Dy": {"effective_coordination_number": 4.9, "oxygen_bond_angstrom": 2.246, "share_of_its_oxygens_on_Si": 0.45, "share_of_its_oxygens_on_Hf": 0.73}}, "Si_O_Si_bridges": 37, "oxygens_on_one_Si": 22, "O_O_bonds": 0}, "structure_from_the_learned_potentials": {"cell_angstrom": [10.5, 10.5, 29.0], "elements": "O O O O O O O O O Si O O Si Si O Si Si Si O O O O O O O Si O O O O O Si O O O O O O O O O O Si Si Si O Si O O O Si O O O Si Si O O Si Si Si O Si O Si Si O O Si O Si Si O Hf O O Hf Hf Hf O O Hf Hf O O O O Hf O O O O Hf Hf Hf Hf Hf O O O O Hf Hf O O O Hf O Hf O O O Hf Hf O O Hf O O Hf O Hf O O O Hf Hf O O O O O O Hf O O O O O O O O O O Ce O O Ce Ce O O Ce O O O Ce O O O O Dy O Ce O O Dy O", "tags": "01101110110101000101001000100111001000011100110111111101000100000100111121112212122111121122111111222112222212221121222222121221111122122212111111111111111111111111111", "positions_angstrom": [[2.528, 2.356, 7.689], [2.397, 7.939, 10.944], [9.516, 0.467, 10.463], [9.384, 2.866, 5.416], [6.584, 0.912, 15.697], [8.954, 0.92, 14.996], [8.094, 6.148, 16.828], [5.701, 1.542, 8.074], [5.341, 1.697, 10.61], [2.43, 8.59, 9.452], [9.777, 0.232, 5.685], [0.443, 7.215, 12.615], [1.121, 2.605, 8.463], [8.237, 3.94, 10.615], [4.651, 5.591, 5.146], [5.046, 5.304, 8.3], [5.757, 1.38, 6.461], [10.189, 9.758, 9.589], [10.267, 6.33, 7.501], [5.786, 7.816, 13.653], [6.161, 8.542, 7.803], [0.676, 4.146, 8.306], [6.694, 0.45, 12.585], [8.3, 8.687, 6.134], [2.06, 7.514, 8.287], [2.782, 2.344, 6.07], [7.096, 8.078, 19.694], [6.246, 7.569, 5.361], [6.214, 5.723, 7.268], [9.92, 8.407, 10.493], [1.328, 9.794, 9.374], [1.864, 6.741, 11.905], [2.756, 3.814, 5.382], [6.211, 10.37, 5.987], [7.562, 2.748, 9.717], [10.495, 1.789, 7.621], [9.468, 9.701, 8.14], [2.093, 6.323, 5.977], [4.251, 1.66, 5.848], [3.969, 9.045, 9.187], [1.256, 2.314, 10.025], [3.948, 0.081, 12.185], [6.706, 8.83, 6.307], [8.045, 3.649, 6.002], [5.241, 1.053, 12.09], [4.943, 4.821, 13.649], [3.29, 5.213, 5.965], [9.2, 8.25, 18.053], [2.417, 3.984, 13.715], [4.866, 6.582, 9.269], [5.488, 3.322, 14.161], [5.366, 3.967, 9.146], [6.22, 8.242, 10.55], [1.634, 5.39, 11.126], [1.117, 7.121, 7.015], [7.996, 1.567, 16.188], [1.428, 1.684, 5.421], [7.371, 4.934, 5.174], [9.78, 4.975, 8.268], [3.387, 5.235, 14.023], [6.162, 5.963, 5.663], [6.855, 2.518, 6.026], [9.676, 9.382, 6.569], [8.59, 4.231, 7.442], [10.389, 1.69, 5.99], [5.363, 8.179, 9.19], [3.717, 4.89, 7.495], [0.492, 8.458, 6.324], [8.12, 7.784, 16.901], [9.191, 4.989, 9.777], [5.986, 2.483, 9.368], [10.138, 8.535, 12.118], [3.349, 9.211, 23.854], [4.556, 0.946, 16.08], [8.383, 0.739, 17.615], [3.462, 5.695, 20.244], [1.6, 2.811, 23.424], [1.601, 8.06, 23.421], [1.312, 2.705, 14.996], [6.852, 6.77, 23.79], [1.449, 0.717, 18.53], [3.349, 5.396, 22.323], [5.1, 8.059, 23.422], [2.178, 8.877, 14.29], [10.361, 4.038, 14.47], [7.046, 4.847, 11.215], [6.89, 5.486, 20.23], [10.354, 0.146, 22.323], [1.48, 4.731, 18.565], [9.77, 2.856, 19.114], [10.348, 3.961, 23.847], [5.099, 9.526, 22.034], [1.184, 2.699, 18.263], [4.894, 1.959, 19.703], [5.882, 9.546, 18.658], [2.306, 10.496, 13.305], [5.232, 6.585, 19.714], [4.462, 8.423, 19.455], [10.351, 6.772, 23.79], [3.352, 1.521, 23.796], [1.601, 4.275, 22.032], [9.088, 8.12, 20.054], [3.387, 4.872, 17.54], [8.602, 9.53, 22.03], [1.602, 1.548, 21.842], [8.604, 6.801, 21.836], [8.6, 2.809, 23.417], [10.351, 9.213, 23.848], [8.546, 1.339, 19.62], [6.847, 3.959, 23.843], [5.097, 1.547, 21.836], [6.851, 1.52, 23.787], [1.622, 6.463, 19.61], [2.585, 9.611, 18.831], [5.1, 6.798, 21.838], [0.563, 9.869, 12.363], [5.098, 2.81, 23.417], [8.6, 4.278, 22.029], [8.606, 1.55, 21.834], [10.35, 5.395, 22.322], [1.603, 6.797, 21.838], [6.85, 0.143, 22.321], [10.134, 6.251, 20.074], [3.35, 3.962, 23.849], [3.4, 5.776, 15.563], [6.849, 5.395, 22.322], [3.35, 0.144, 22.327], [7.994, 3.153, 16.604], [1.193, 8.394, 19.552], [4.869, 2.978, 15.621], [0.895, 1.708, 13.19], [2.694, 1.09, 15.041], [1.603, 9.524, 22.03], [8.602, 8.062, 23.418], [6.622, 8.464, 17.087], [3.35, 6.77, 23.794], [10.351, 1.52, 23.793], [5.098, 4.276, 22.027], [3.638, 0.356, 20.132], [6.851, 9.211, 23.847], [5.346, 5.293, 18.126], [9.687, 10.22, 20.039], [7.087, 3.385, 14.056], [6.768, 0.25, 20.145], [6.215, 6.585, 12.046], [1.539, 9.07, 16.947], [3.053, 6.492, 13.036], [7.702, 4.469, 18.491], [9.194, 0.922, 12.464], [4.808, 9.838, 14.925], [5.398, 1.044, 18.027], [10.383, 10.138, 16.804], [8.756, 9.08, 12.802], [8.721, 8.586, 15.626], [3.488, 3.051, 18.886], [6.902, 9.447, 14.341], [2.889, 6.814, 17.918], [7.932, 6.235, 13.393], [2.297, 3.415, 16.596], [4.864, 2.251, 13.128], [0.964, 3.512, 11.733], [6.897, 2.785, 19.501], [8.516, 4.862, 14.726], [0.268, 1.94, 16.593], [4.014, 9.714, 17.337], [3.371, 8.138, 15.819], [9.201, 3.221, 11.735]]}, "structure_after_r2SCAN": {"cell_angstrom": [10.5, 10.5, 29.0], "elements": "O O O O O O O O O Si O O Si Si O Si Si Si O O O O O O O Si O O O O O Si O O O O O O O O O O Si Si Si O Si O O O Si O O O Si Si O O Si Si Si O Si O Si Si O O Si O Si Si O Hf O O Hf Hf Hf O O Hf Hf O O O O Hf O O O O Hf Hf Hf Hf Hf O O O O Hf Hf O O O Hf O Hf O O O Hf Hf O O Hf O O Hf O Hf O O O Hf Hf O O O O O O Hf O O O O O O O O O O Ce O O Ce Ce O O Ce O O O Ce O O O O Dy O Ce O O Dy O", "tags": "01101110110101000101001000100111001000011100110111111101000100000100111121112212122111121122111111222112222212221121222222121221111122122212111111111111111111111111111", "positions_angstrom": [[2.528, 2.356, 7.689], [2.38, 8.102, 10.911], [9.532, 0.533, 10.386], [9.384, 2.866, 5.416], [6.659, 1.09, 15.497], [9.032, 1.078, 14.801], [8.255, 6.345, 16.631], [5.701, 1.542, 8.074], [5.34, 1.814, 10.616], [2.424, 8.655, 9.382], [9.777, 0.232, 5.685], [0.453, 7.325, 12.598], [1.121, 2.605, 8.463], [8.2, 3.986, 10.578], [4.651, 5.591, 5.146], [5.046, 5.304, 8.3], [5.757, 1.38, 6.461], [10.216, 9.812, 9.55], [10.267, 6.33, 7.501], [5.79, 7.814, 13.736], [6.161, 8.542, 7.803], [0.676, 4.146, 8.306], [6.744, 0.528, 12.498], [8.3, 8.687, 6.134], [2.06, 7.514, 8.287], [2.782, 2.344, 6.07], [7.257, 8.332, 19.424], [6.246, 7.569, 5.361], [6.214, 5.723, 7.268], [9.96, 8.464, 10.454], [1.341, 9.871, 9.288], [1.854, 6.874, 11.827], [2.756, 3.814, 5.382], [6.211, 10.37, 5.987], [7.577, 2.776, 9.673], [10.495, 1.789, 7.621], [9.468, 9.701, 8.14], [2.093, 6.323, 5.977], [4.251, 1.66, 5.848], [3.963, 9.084, 9.105], [1.248, 2.335, 10.029], [3.982, 0.154, 12.084], [6.706, 8.83, 6.307], [8.045, 3.649, 6.002], [5.275, 1.119, 12.059], [4.973, 4.919, 13.452], [3.29, 5.213, 5.965], [9.376, 8.467, 17.847], [2.474, 4.119, 13.54], [4.886, 6.597, 9.276], [5.545, 3.471, 14.061], [5.367, 3.982, 9.141], [6.167, 8.337, 10.536], [1.611, 5.546, 11.019], [1.117, 7.121, 7.015], [8.077, 1.723, 15.996], [1.428, 1.684, 5.421], [7.371, 4.934, 5.174], [9.78, 4.975, 8.268], [3.435, 5.366, 13.86], [6.162, 5.963, 5.663], [6.855, 2.518, 6.026], [9.676, 9.382, 6.569], [8.59, 4.231, 7.442], [10.389, 1.69, 5.99], [5.337, 8.206, 9.157], [3.717, 4.89, 7.495], [0.492, 8.458, 6.324], [8.323, 7.98, 16.691], [9.196, 5.022, 9.778], [5.997, 2.51, 9.336], [10.115, 8.618, 12.079], [3.429, 9.456, 23.623], [4.629, 1.131, 15.869], [8.466, 0.891, 17.409], [3.547, 5.894, 20.02], [1.68, 3.055, 23.193], [1.68, 8.304, 23.19], [1.377, 2.854, 14.801], [6.932, 7.015, 23.559], [1.598, 0.908, 18.216], [3.429, 5.64, 22.092], [5.18, 8.303, 23.191], [2.198, 9.053, 14.166], [10.418, 4.14, 14.166], [7.007, 4.875, 11.181], [6.955, 5.743, 19.99], [10.434, 0.39, 22.092], [1.577, 4.937, 18.345], [9.85, 3.059, 18.885], [10.428, 4.205, 23.616], [5.179, 9.77, 21.803], [1.252, 2.903, 18.038], [4.973, 2.142, 19.48], [6.047, 9.758, 18.391], [2.31, 10.639, 13.145], [5.272, 6.807, 19.482], [4.619, 8.678, 19.233], [10.431, 7.016, 23.559], [3.431, 1.765, 23.565], [1.681, 4.519, 21.801], [9.216, 8.359, 19.852], [3.485, 5.033, 17.333], [8.682, 9.774, 21.799], [1.682, 1.793, 21.611], [8.683, 7.045, 21.605], [8.68, 3.053, 23.186], [10.431, 9.457, 23.617], [8.632, 1.559, 19.402], [6.927, 4.204, 23.612], [5.177, 1.791, 21.605], [6.931, 1.764, 23.556], [1.71, 6.675, 19.38], [2.729, 9.8, 18.597], [5.18, 7.042, 21.607], [0.501, 9.974, 12.337], [5.178, 3.054, 23.186], [8.679, 4.522, 21.798], [8.686, 1.794, 21.603], [10.43, 5.639, 22.091], [1.683, 7.041, 21.608], [6.93, 0.388, 22.09], [10.226, 6.486, 19.844], [3.43, 4.206, 23.618], [3.485, 5.921, 15.386], [6.929, 5.639, 22.091], [3.43, 0.388, 22.096], [8.092, 3.318, 16.395], [1.323, 8.618, 19.335], [4.932, 3.218, 15.543], [0.939, 1.821, 13.036], [2.724, 1.231, 14.893], [1.683, 9.768, 21.799], [8.681, 8.306, 23.187], [6.819, 8.675, 16.806], [3.43, 7.014, 23.563], [10.43, 1.764, 23.562], [5.178, 4.52, 21.796], [3.696, 0.583, 19.913], [6.931, 9.455, 23.616], [5.476, 5.492, 17.894], [9.804, 10.473, 19.82], [7.136, 3.553, 13.904], [6.838, 0.486, 19.91], [6.212, 6.683, 11.971], [1.685, 9.204, 16.754], [3.083, 6.637, 12.913], [7.696, 4.682, 18.246], [9.188, 1.031, 12.37], [4.868, 10.011, 14.718], [5.487, 1.252, 17.804], [10.549, 10.304, 16.584], [8.701, 9.151, 12.686], [8.954, 8.752, 15.417], [3.596, 3.257, 18.643], [6.94, 9.505, 14.243], [3.071, 7.009, 17.738], [8.008, 6.413, 13.199], [2.326, 3.621, 16.386], [4.92, 2.26, 13.185], [0.927, 3.666, 11.632], [6.982, 3.006, 19.285], [8.605, 5.013, 14.507], [0.298, 2.128, 16.389], [4.161, 9.892, 17.104], [3.517, 8.287, 15.579], [9.176, 3.277, 11.693]]}, "notes_on_the_results": {"known_limit": "Where our DFT code holds a lanthanide's 4f shell in the core, it uses pslibrary's PAW files with an added f projector. That projector was set by agreement with VASP, so a repeat in VASP isn't wholly independent. "}, "run_times": ["melt and quench of 2 cells with the learned potential PET-MAD, 64 runs (167 atoms): 2,269 to 6,037 s each on 4 vCPUs (AMD EPYC, Intel Xeon).", "r²SCAN relaxation in our DFT code, 127 runs (167 atoms): 453 to 4,989 s each on 16 vCPUs (AMD EPYC, Intel Xeon).", "HSE06 single point in our DFT code, 4 runs (167 atoms): 740 to 1,771 s each on 16 vCPUs (Intel Xeon).", "r²SCAN relaxation in our DFT code, with no result as it passed its time limit: 21,604 s on 16 vCPUs (Intel Xeon)."]}